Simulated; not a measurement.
{"formula": "Ti3NSe3", "space_group": "P2_1/m", "property": "electric field gradients and quadrupole couplings", "method": {"name": "r²SCAN", "program": "dft", "known_error": "In our tests on 74 crystals, none a known magnet or with a U, 83 quadrupole couplings lay typically 10% from the measured ones, but small ones can be far off, and in four salts with nearly degenerate d orbitals Fe's Mössbauer splittings were mostly 1.6 to 3 times too large."}, "notes": ["The gradients are for atoms at rest. Vzz is the tensor's principal value of largest size. A coupling is the size of eQVzz/h, for the isotope's tabulated quadrupole moment Q (Stone, IAEA, INDC(NDS)-0833, 2021). A site's number counts its element's sites in the structure's order.", "The gradients are those of the magnetic state, whose order, uneven filling of the orbitals or slight distortion can give a site a gradient or an asymmetry that the structure's symmetry forbids. Where it makes a site's atoms differ, the largest is given. An NQR line leaves out the hyperfine field of that order, which would split it."], "caution": "Some of these results are doubtful; see the notes after them.", "structure": {"cell": {"a": 7.05, "b": 3.396, "c": 10.026, "beta": 91.29}, "sites": [["Ti", "2e", 0.088, 0.25, 0.3993], ["Ti", "2e", 0.1151, 0.25, 0.8166], ["Ti", "2e", 0.6971, 0.25, 0.385], ["N", "2e", 0.1157, 0.25, 0.6128], ["Se", "2e", 0.1325, 0.25, 0.1354], ["Se", "2e", 0.6261, 0.25, 0.6248], ["Se", "2e", 0.6311, 0.25, 0.1374]], "relaxed_in": "r²SCAN", "starting_structure": "a calculated one from the Alexandria database"}, "values": {"sites": {"Ti1": {"Vzz_1e21_V_per_m2": -1.82, "asymmetry": 0.05, "isotope": "49Ti", "quadrupole_coupling_size_MHz": 10.9, "highest_NQR_line_MHz": 2.33}, "Ti2": {"Vzz_1e21_V_per_m2": 4.1, "asymmetry": 0.06, "isotope": "49Ti", "quadrupole_coupling_size_MHz": 24.5, "highest_NQR_line_MHz": 5.24}, "Ti3": {"Vzz_1e21_V_per_m2": -4.57, "asymmetry": 0.03, "isotope": "49Ti", "quadrupole_coupling_size_MHz": 27.3, "highest_NQR_line_MHz": 5.85}, "N": {"Vzz_1e21_V_per_m2": -1.02, "asymmetry": 0.44, "Vzz_axis": "towards a neighbouring Ti", "isotope": "14N", "quadrupole_coupling_size_MHz": 0.505, "highest_NQR_line_MHz": 0.434}, "Se1": {"Vzz_1e21_V_per_m2": 11.7, "asymmetry": 0.13}, "Se2": {"Vzz_1e21_V_per_m2": -10.7, "asymmetry": 0.65}, "Se3": {"Vzz_1e21_V_per_m2": 2.36, "asymmetry": 0.91}}}, "ground_state": {"method": "r²SCAN", "program": "dft", "energy_above_hull_meV_per_atom": 107, "magnetic_order": "antiferromagnetic", "kind_of_order_is_decided_in_this_method": false}, "notes_on_the_results": {"notes": ["By Löwdin's projections, N's p orbital along the axis of Vzz holds 1.44 electrons, and the two across it 1.42 each on average. These counts move charge from anions to cations, so they compare only between sites with like neighbours, and to about 0.03 electron. In our tests an imbalance of under 0.2 electron followed the gradient poorly.", "At Ti1, Ti2, Ti3, Se1, Se2 and Se3, a coarser mesh of k-points may change the gradient by up to a quarter, or by 0.04 × 10²¹ V/m² where it is small.", "Where the asymmetry is near 1, Vzz's sign and axis say little.", "The remaining notes are on the crystal's structure and ground state.", "The magnetic order is undecided, since the lowest states are too close to rank with confidence. DFT often gives a metal weak moments that the real one lacks, so this one's may not be real."]}, "run_times": {"this_property": ["r²SCAN single point with electric field gradients, 2 runs (28 atoms, spin-polarised): 2.8 min (120 k-points) and 4.0 min (224 k-points) on 16 vCPUs (Intel Xeon).", "r²SCAN single point (28 atoms, 192 k-points, spin-polarised): 4.2 min on 16 vCPUs (Intel Xeon).", "Together these used 2.9 vCPU-hours."]}}